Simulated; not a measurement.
{"formula": "Na2RhCuH6", "space_group": "P-3m1", "property": "spin–orbit splittings at the band edges", "method": {"name": "r²SCAN with spin–orbit coupling", "program": "dft", "known_error": "In our tests on 11 semiconductors with no atom heavier than tellurium, r²SCAN's split-off energies were typically 5% under the measured ones (in Carrier and Wei, arXiv:cond-mat/0403409), while its gaps are usually too narrow, and its spin splittings have had only one test against measurement (Sakano et al., arXiv:1205.3005)."}, "notes": ["The bands, and so the gap, were made self-consistent with spin–orbit coupling, with no atom moved.", "The crystal has an inversion, which with time reversal keeps every level twofold, so no band's spins are split."], "structure": {"cell": {"a": 5.121, "c": 4.906}, "sites": [["Na", "2d", "1/3", "2/3", 0.1799], ["Rh", "1a", 0, 0, 0], ["Cu", "1b", 0, 0, 0.5], ["H", "6i", 0.1468, 0.8532, 0.7852]], "relaxed_in": "r²SCAN", "starting_structure": "a calculated one from the Alexandria database"}, "values": {"r²SCAN_gap_without_the_coupling_eV": 0.83, "r²SCAN_gap_with_the_coupling_eV": 0.78, "valence_top_at": "A", "conduction_bottom_at": "L", "valence_spin_splitting_meV": 0, "valence_spin_splitting_coefficient_α_eV_Å": 0, "conduction_spin_splitting_meV": 0, "conduction_spin_splitting_coefficient_α_eV_Å": 0}, "ground_state": {"method": "r²SCAN", "program": "dft", "energy_above_hull_meV_per_atom": 23, "magnetic_order": "none"}, "notes_on_the_results": {"notes": ["Without the coupling, neither edge is a threefold level that lies clear of the other bands, so no split-off energy is given.", "The remaining notes are on the crystal's structure and ground state.", "At its size, the gap in r²SCAN is typically 20 to 40% too narrow, by our tests, and can be under half the real one."]}, "run_times": {"this_property": ["r²SCAN+SOC single point with band energies (10 atoms, 144 k-points, with a search for the band edges over many further k-points): 6 s on 16 vCPUs (Intel Xeon)."]}}